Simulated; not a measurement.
{"formula": "CaLaFeO4", "space_group": "I4mm", "property": "magnetic ground state among collinear orders", "method": {"name": "r²SCAN+U (U = 2.5 eV on Fe)", "program": "dft", "known_error": "On oxides and halides with a U in our tests, it told rightly whether a magnet has a net moment or is an antiferromagnet in 158 of 184, missed measured ordered moments by 0.3 μB on average, and gave an order to 10 of 11 that really have none. Its competing phases and elements may have used one too. Put on one zero, their energies agreed within 0.13 meV per atom in nine of ten, but about one magnetic run in fifty ended in another state."}, "notes": ["The moments are spins alone, and a site's is that within a sphere whose radius is about 0.4 of its atom's shortest bond.", "A label such as O1 counts that element's sites, in the structure's order.", "In our tests on oxides, the gap in r²SCAN with a U missed measured ones by 0.5 eV on average, and was about as often too wide as too narrow."], "caution": "Some of these results are doubtful; see the notes after them.", "values": {"magnetic_order": "antiferromagnetic", "kind_of_order_is_decided_in_this_method": true, "net_moment_μB_per_formula_unit": 0.0, "site_moments_μB": {"Fe": [3.84, -3.84], "O1": [0.12, -0.12], "O2": [0.06, -0.06]}, "list_of_orders": [{"order": "the ground state's order (spins opposed in all of the Fe–Fe pairs at 3.86 Å and half at 6.75 Å)", "energy_meV_per_magnetic_atom": -235}, {"order": "spins opposed in half of the Fe–Fe pairs at 3.86 Å and half at 6.75 Å", "energy_meV_per_magnetic_atom": -127}, {"order": "spins opposed in none of the Fe–Fe pairs at 3.86 Å and all at 6.75 Å", "energy_meV_per_magnetic_atom": -2.0}, {"order": "parallel spins", "energy_meV_per_magnetic_atom": 0}]}, "structure": {"cell": {"a": 3.84, "c": 12.389}, "sites": [["Ca", "2a", 0, 0, 0], ["La", "2a", 0, 0, 0.2845], ["Fe", "2a", 0, 0, 0.6307], ["O", "2a", 0, 0, 0.4708], ["O", "2a", 0, 0, 0.8172], ["O", "4b", 0, 0.5, 0.144]], "relaxed_in": "r²SCAN+U (U = 2.5 eV on Fe)", "starting_structure": "a calculated one from the Alexandria database"}, "ground_state": {"method": "r²SCAN+U", "program": "dft", "energy_above_hull_meV_per_atom": 61}, "notes_on_the_results": {"notes": ["By their coarse meshes of k-points, the list's energies can be several meV off.", "Spins are opposed in all of the Fe–Fe pairs at 3.84 Å and in none at 5.43 Å. The spins form alternating (110) layers, 2.7 Å apart. The pairs that O bridges at over 140° are Fe–O–Fe at 3.84 Å (170°), all opposed.", "This is the lowest state found from five collinear starts. The list's distances and energies, per Fe, are from rougher runs with fewer k-points, on the structure relaxed from parallel spins. With the two compared states relaxed and with the full k-points, this state lies 239 meV per Fe below parallel spins. The list leaves out the state without moments, which lies at +2096."]}}